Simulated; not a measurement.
{"formula": "HfZr3Bi2P2", "space_group": "P3m1", "property": "plasma frequency and Fermi velocity", "method": {"name": "r²SCAN", "program": "The DFT code and BoltzTraP2 26.3.1", "known_error": "In our tests on 28 metals, its plasma frequencies missed the measured ones by 13% in the median and were mostly too high, most of all in the magnets Fe and FeSn, at 1.7 and 2.6 times the measured."}, "notes": ["BoltzTraP2 interpolated the bands from 2459 irreducible k-points. The sums over the Fermi surface are at 300 K, without spin–orbit coupling. The plasma frequency is Drude's, unscreened. All electrons are taken to have one mean free path λ, which isn't calculated. Correlations that make electrons heavier are left out."], "values": {"plasma_frequency_eV": 2.32, "rms_fermi_velocity_1e5_m_per_s": 4.24, "resistivity_times_mean_free_path_1e-16_ohm_m2": 43.8, "lowest_plasma_frequency_eV": 2.07, "highest_plasma_frequency_eV": 2.43, "resistivity_times_mean_free_path_along_best_axis_1e-16_ohm_m2": 39.5, "resistivity_times_mean_free_path_along_worst_axis_1e-16_ohm_m2": 56.0}, "structure": {"cell": {"a": 3.86, "c": 13.527}, "sites": [["Hf", "1a", 0, 0, 0], ["Zr", "1a", 0, 0, 0.3017], ["Zr", "1b", "1/3", "2/3", 0.4999], ["Zr", "1b", "1/3", "2/3", 0.8043], ["Bi", "1a", 0, 0, 0.6523], ["Bi", "1b", "1/3", "2/3", 0.1495], ["P", "1c", "2/3", "1/3", 0.4008], ["P", "1c", "2/3", "1/3", 0.9045]], "relaxed_in": "r²SCAN", "starting_structure": "a calculated one from the Open Quantum Materials Database"}, "ground_state": {"method": "r²SCAN", "program": "dft", "energy_above_hull_meV_per_atom": 0, "magnetic_order": "none"}, "notes_on_the_results": {"notes": ["The plasma frequency is 2.43 eV in the ab plane and 2.07 along c, with a root mean square of 2.32. On their own k-mesh, these sums have 0.25 states per eV and atom at the Fermi level.", "The resistivity times λ is 39.5 × 10⁻¹⁶ Ω m² in the ab plane and 56.0 along c, with a harmonic mean of 43.8."]}, "run_times": {"this_property": ["r²SCAN single point with band energies (8 atoms, 300 k-points, bands at 69 k-points): 28 s on 4 vCPUs (AMD EPYC).", "r²SCAN single point with band energies, 9 runs (8 atoms, 300 k-points): from 15 s (bands at 147 k-points) to 43 s (bands at 1,229 k-points) on 16 vCPUs (AMD EPYC), summing to 4.3 min.", "BoltzTraP2, band interpolation and Boltzmann transport, 5 runs (8 atoms, 9 bands): from 4 s (69 irreducible k-points) to 36 s (2,459 irreducible k-points) on 4 vCPUs (Intel Xeon), summing to 65 s.", "Together these used 76 vCPU-minutes."]}}